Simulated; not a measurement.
{"formula": "GaAmO3", "space_group": "P6_3/mmc", "property": "refractive index and optical absorption", "method": {"name": "r²SCAN by independent particles, moved to HSE06's gap, without excitons, local fields, phonons or spin–orbit coupling", "program": "dft", "known_error": "In our test on PbTe, whose gap spin–orbit coupling nearly closes, this method falsely made it a solar cell of 28% efficiency."}, "notes": ["Spin–orbit coupling, which is left out, splits a partly filled f shell, and may change the gap and this spectrum markedly.", "The onsets share the error of HSE06's gap. We have no test on such magnets, and in our tests on four magnetic dioxides of actinides HSE06 missed the measured gap by 0.3 eV on average.", "The remaining notes are on the crystal's structure and ground state.", "Nearly all the compounds of Am from which the hull is built are copies of like elements' compounds, so a missing competing phase is likelier than usual.", "A partly filled 5f shell has several states in r²SCAN, and a calculation can end in one that is up to 0.1 eV per atom above the lowest, with another gap and another ranking of the magnetic orders. In our tests against measurement, r²SCAN bound trivalent americium too weakly, by about 0.8 eV for each Am atom, and tetravalent by 0.4. So it can make americium divalent where it really isn't.", "The ground state's moments on americium are the spins alone, without the orbital moments that spin–orbit coupling brings. In trivalent americium, the usual kind, the orbital moment cancels the spin, so americium may really have no moment.", "r²SCAN puts the filled 5f levels of americium too high and the empty ones too low, so the real gap may be much wider than r²SCAN's, as it was by 1.5 to 2 eV in our tests of three dioxides.", "The ground state's two gaps alone don't show whether spin–orbit coupling has inverted the bands.", "With spin–orbit coupling a gap in r²SCAN is usually too narrow, unless the bands are inverted, so it needn't be nearer the real one than the gap without.", "r²SCAN can choose the wrong magnetic order, or give one to a crystal that really has none."], "caution": "Some of these results are doubtful; see the notes after them.", "values": {"refractive_index_at_long_wavelengths": 2.1, "electronic_permittivity": 4.41, "refractive_index_at_589_nm": 2.27, "refractive_index_at_589_nm_by_polarisation": {"across c": 2.34, "along c": 2.13}, "birefringence_at_long_wavelengths": 0.114, "birefringence_at_589_nm": 0.332, "abbe_number": null, "onset_of_direct_absorption_at_1_per_μm_eV": 2.11, "onset_above_band_gap_eV": 0.04, "onset_of_direct_absorption_at_10_per_μm_eV": 2.66, "direct_absorption_at_589_nm_per_μm": 0.89, "efficiency_of_an_ideal_solar_cell_0.5_μm_thick_by_direct_absorption_percent": 18.8}, "structure": {"cell": {"a": 3.681, "c": 11.344}, "sites": [["Ga", "2c", "1/3", "2/3", 0.25], ["Am", "2a", 0, 0, 0], ["O", "2b", 0, 0, 0.25], ["O", "4f", "1/3", "2/3", 0.0875]], "relaxed_in": "r²SCAN", "starting_structure": "a guess, made by putting other elements into another crystal's structure, with its cell estimated from like compounds, by learned potentials and a fit to DFT's volumes"}, "ground_state": {"method": "r²SCAN", "program": "dft", "energy_above_hull_meV_per_atom": 91, "magnetic_order": "antiferromagnetic"}, "notes_on_the_results": {"notes": ["Spin–orbit coupling takes much of r²SCAN's gap, so this spectrum, which lacks it, may be far from the real one.", "Every transition is moved up by 1.61 eV, which makes the least direct gap 2.08 eV, as in HSE06. That is also its band gap, to within 0.02 eV.", "The transition across r²SCAN's least direct gap is weak: its Kane energy 2|p|²/m is 0.12 eV, as a mean over polarisations (0.18 across c and 0.00 along c). That is summed over the 2 transitions within about 0.03 eV of the lowest. No transition at that point up to 3.0 eV higher has a mean Kane energy of 1 eV.", "Some polarisation reaches 1 per μm at 2.08 eV, and at 2.45 eV all of them do, a spread of 0.37 eV. By axis, it is first reached at 2.09 eV across c and 2.45 eV along c.", "Up to 9 eV, the mean ε₂, smoothed by 0.1 eV, has peaks of 1.4 at 2.7 eV, 2.8 at 6.0 eV, 3.0 at 7.1 eV and 3.7 at 8.2 eV.", "Light of 589 nm lies above the direct gap, so the index there is the real part of a complex one, which we haven't tested and which can change fast with the wavelength. The mean index rises by 0.1281 from 656 to 486 nm, for an Abbe number of 9.9, which doesn't count, since the crystal absorbs at or near those wavelengths.", "Sunlight (AM1.5G) offers 13.0 mA/cm² above the band gap of 2.07 eV, of which a film 500 nm thick on a mirror, with no reflection at its front, absorbs 11.5. With only the radiative loss of a perfect absorber with that gap, a film's efficiency would be 18.8%. That is as uncertain as the absorption near the edge.", "The shift exceeds the gap that it corrects, so the strength of the absorption near the edge is uncertain. Where that absorption is strong, the index is uncertain too, even at long wavelengths. In a magnet one shift for all transitions is crude, and those within an ion's own shell, which colour many such crystals, are missing. With Am, spin–orbit coupling could lower the edge by anything from almost nothing to about 1.2 eV, and no value from this spectrum is corrected for that. If p, d or f levels of Am form a band edge, spin–orbit coupling mixes them, which can brighten a weak or forbidden transition, though not one that parity forbids, and can shrink the spread between polarisations. r²SCAN misplaces the f levels of Am, so the transitions from or to them are unreliable.", "The order of its spins splits polarisations that the given structure makes alike, so the spread of the onsets is unsure, and the birefringence may owe something to that order.", "The remaining notes are on the crystal's structure and ground state.", "Another structure of this formula, one built by analogy with a form of NdGaO₃, in space group Pnma, lies 57 meV per atom below the crystal."]}, "run_times": {"this_property": ["HSE06 single point with band energies, 2 runs (20 atoms, 30 k-points, bands at 6 k-points, spin-polarised): 4.8 to 6.4 min each on 16 vCPUs (Intel Xeon).", "PBEsol+U single point, 2 runs (20 atoms, 18 k-points, spin-polarised): 30 to 41 s each on 4 vCPUs (Intel Xeon).", "PBEsol+U search for the lowest filling of the orbitals (20 atoms, 18 k-points, spin-polarised, light settings): 39 s on 4 vCPUs (Intel Xeon).", "r²SCAN single point with independent-particle optics, 2 runs (20 atoms, 490 k-points, spin-polarised): 2.8 min (1 k-point for the optics, 72 empty bands) and 44 min (107 empty bands, k·p interpolation between the k-points) on 16 vCPUs (Intel Xeon).", "Together these used 16 vCPU-hours."]}}